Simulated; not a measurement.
{"formula": "EuCrH5", "space_group": "Pnma", "property": "Mössbauer parameters", "of": {"nucleus": "151Eu"}, "method": {"name": "r²SCAN", "program": "dft", "known_error": "In our tests its isomer shifts missed 26 measured ones by 1.3 mm/s on average, of a range of 14."}, "notes": ["The parameters are for atoms at rest. Velocities are for the γ ray of 21.54 keV. The coupling is eQVzz, for the ground level's tabulated quadrupole moment Q of +903 mb (Stone, IAEA, INDC(NDS)-0833, 2021).", "The isomer shift is against EuF₃, from the density at the nucleus by a straight line that is fitted to the measured shifts of 26 sites. It spreads the shifts of Eu(II) about half as widely again as they are measured. For Eu(III) it has held only in oxides and a fluoride. Beside Cl and Br, r²SCAN left that ion partly divalent, and its shift 4 mm/s too low. We haven't compared this nucleus's calculated couplings with measured ones.", "Spin–orbit coupling is left out, which can move the gradients at and beside Eu. In our tests it moved some heavy elements' by next to nothing, and Bi's in Bi₂Se₃ by over half.", "The gradients are those of the magnetic state, whose order, uneven filling of the orbitals or slight distortion can give a site a gradient or an asymmetry that the structure's symmetry forbids.", "In a metal, Eu that is really trivalent or of intermediate valence can come out too nearly divalent, with a shift that is several mm/s too low.", "The remaining notes are on the crystal's structure and ground state.", "r²SCAN can make the volume of a compound of divalent Eu 5% too small.", "r²SCAN can give a metal moments that are too large, or that the real one lacks, and can choose the wrong order."], "caution": "The crystal's structure or ground state is in some doubt; see the notes after the results.", "structure": {"cell": {"a": 4.509, "b": 4.806, "c": 11.991}, "sites": [["Eu", "4c", 0.2317, 0.25, 0.1], ["Cr", "4c", 0.2212, 0.25, 0.827], ["H", "4c", 0.4213, 0.25, 0.5901], ["H", "8d", -0.0048, 0.5252, 0.2532], ["H", "8d", 0.1894, 0.5007, 0.423]], "relaxed_in": "r²SCAN", "starting_structure": "a guess, made by putting other elements into another crystal's structure, and relaxing or resizing it with learned potentials"}, "values": {"sites": {"Eu": {"isomer_shift_mm_per_s": -10.3, "quadrupole_coupling_mm_per_s": 5.41, "Vzz_1e21_V_per_m2": 4.31, "asymmetry": 0.18, "Vzz_axis": "at 51° to its shortest bond (to H)"}}}, "ground_state": {"method": "r²SCAN", "program": "dft", "energy_above_hull_meV_per_atom": 0, "magnetic_order": "ferrimagnetic", "kind_of_order_is_decided_in_this_method": false}, "notes_on_the_results": {"notes": ["No hyperfine field is given, since in our tests at Eu and Gd its contact part was 3 to 8 times the whole measured field.", "The remaining notes are on the crystal's structure and ground state.", "The magnetic order is undecided, since the lowest states are too close to rank with confidence.", "r²SCAN puts europium's filled 4f states too high, which often closes a gap, and then makes its magnetic order unreliable. In that functional the crystal's electrons nearly fill whole bands, so the real one may well be a semiconductor."]}, "run_times": {"this_property": ["r²SCAN single point with electric field gradients, 2 runs (28 atoms, spin-polarised): 47 s (210 k-points) and 59 s (384 k-points) on 16 vCPUs (Intel Xeon)."]}}